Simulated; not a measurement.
{"formula": "Li5Ni3Ti2O10", "space_group": "P-1", "property": "relaxed structure and formation energy", "method": {"name": "r²SCAN+U (U = 2.4 eV on Ni and 1.4 eV on Ti)", "program": "dft", "known_error": "On oxides and halides with a U in our tests, it missed measured formation enthalpies by 0.03 eV per atom and volumes by 1% on average. Its competing phases and elements may have used any of our builds. Put on one zero, their energies agreed within 0.13 meV per atom in nine of ten, but about one magnetic run in fifty ended in another state."}, "notes": ["A learned potential took the relaxation's first steps, and DFT finished it. No distortion of lower symmetry was looked for, except any that an order of spins or orbitals brings, so the crystal may be unstable against one.", "The hull is built from a list of measured and predicted phases of these elements, in the same method. Most of those were relaxed by a learned potential and then loosely by DFT, which in a few left the potential's cell as it was.", "The energies of the metals with a U, and of O₂, F₂ and Cl₂, each have a shift that is fitted to measured formation enthalpies.", "A label such as Li1 counts that element's sites, in the structure's order.", "The formation energy is relative to bcc Li, Ni's fitted energy, Ti's fitted energy and O₂'s fitted energy.", "Our list of phases has no other structure of this formula, so none was compared.", "The relaxed crystal is itself among the listed phases, one from the Materials Project.", "In our tests on oxides of divalent Mn or Ni, the gap in r²SCAN with a U was mostly too narrow, by up to 1.8 eV.", "r²SCAN+U can choose the wrong magnetic order, or give one to a crystal that really has none."], "caution": "Some of these results are doubtful; see the notes after them.", "values": {"formation_energy_eV_per_atom": -2.257, "energy_above_hull_meV_per_atom": 18, "band_gap_eV": 0.71, "gap_is_direct": false, "least_direct_gap_eV": 0.76, "density_g_per_cm3": 4.4, "volume_Å3_per_atom": 8.81, "magnetic_order": "ferromagnetic", "kind_of_order_is_decided_in_this_method": false, "net_moment_μB_per_formula_unit": 5.0, "dimensions_of_bonding": 3, "is_polar": false, "nearest_neighbours_Å": {"Ti–O": 1.86, "Ni–O": 1.91, "Li–O": 2.02}, "neighbours": {"Li1, Li2 and Li3": "6 O at 2.02 to 2.24 Å [LiO₆ octahedron, uneven bonds, angles 82 to 97°]", "Ni1": "6 O (2 at 1.91, 2 at 1.95 and 2 at 2.16 Å) [NiO₆ octahedron, uneven bonds, angles 86 to 94°]", "Ni2": "6 O at 2.03 to 2.10 Å [NiO₆ octahedron, angles 84 to 96°]", "Ti": "6 O at 1.86 to 2.07 Å [TiO₆ octahedron, uneven bonds, angles 80 to 97°]", "O1": "1 Ti at 1.86 Å, 4 Li at 2.04 to 2.10 Å and 1 Ni at 2.04 Å", "O2": "3 Ni (1 at 1.95, 1 at 2.09 and 1 at 2.10 Å), 1 Ti at 2.05 Å and 2 Li at 2.12 and 2.20 Å", "O3": "2 Ni at 1.91 and 2.03 Å, 3 Li (1 at 2.05, 1 at 2.09 and 1 at 2.24 Å) and 1 Ti at 2.07 Å", "O4": "2 Ti at 1.89 and 2.02 Å and 4 Li at 2.02 to 2.24 Å", "O5": "1 Ti at 1.96 Å, 3 Ni (1 at 2.04, 1 at 2.08 and 1 at 2.16 Å) and 2 Li at 2.10 and 2.12 Å"}, "shortest_distances_of_other_pairs_Å": {"Li–Li": 2.75, "Li–Ti": 2.84, "Li–Ni": 2.85, "Ni–Ni": 2.9, "Ti–Ti": 2.91, "Ni–Ti": 2.91}, "lowest_mixture_of_other_formulas": [{"formula": "Li2TiO3", "space_group": "C2/c", "share_of_atoms": 0.6, "formation_energy_eV_per_atom": -2.877, "structure_is_from": "the Materials Project"}, {"formula": "NiO", "space_group": "Fm-3m", "share_of_atoms": 0.25, "formation_energy_eV_per_atom": -1.234, "structure_is_from": "the Materials Project"}, {"formula": "Li2NiO3", "space_group": "C2/m", "share_of_atoms": 0.15, "formation_energy_eV_per_atom": -1.604, "structure_is_from": "the Materials Project"}], "energy_above_that_mixture_meV_per_atom": 18}, "structure": {"cell": {"a": 5.053, "b": 5.087, "c": 7.659, "alpha": 108.74, "beta": 101.26, "gamma": 100.74}, "sites": [["Li", "1a", 0, 0, 0], ["Li", "2i", 0.092, 0.1964, 0.7049], ["Li", "2i", 0.2787, 0.5984, 0.1034], ["Ni", "1f", 0.5, 0, 0.5], ["Ni", "2i", 0.1969, 0.3936, 0.3994], ["Ti", "2i", 0.3946, 0.7828, 0.8068], ["O", "2i", 0.063, 0.6091, 0.8424], ["O", "2i", 0.1764, 0.8047, 0.5581], ["O", "2i", 0.279, 0.0127, 0.2709], ["O", "2i", 0.3637, 0.1767, 0.9583], ["O", "2i", 0.4512, 0.4166, 0.6554]], "relaxed_in": "r²SCAN+U (U = 2.4 eV on Ni and 1.4 eV on Ti)", "before_relaxation": {"source": "a calculated one from the Materials Project", "space_group": "P-1", "cell": {"a": 5.102, "b": 5.137, "c": 7.732, "alpha": 108.96, "beta": 101.17, "gamma": 100.73}, "sites": [["Li", "1a", 0, 0, 0], ["Li", "2i", 0.0902, 0.1978, 0.7019], ["Li", "2i", 0.2838, 0.5989, 0.1043], ["Ni", "1f", 0.5, 0, 0.5], ["Ni", "2i", 0.198, 0.3933, 0.4], ["Ti", "2i", 0.3937, 0.7827, 0.8072], ["O", "2i", 0.0619, 0.6107, 0.842], ["O", "2i", 0.1749, 0.8043, 0.5583], ["O", "2i", 0.2792, 0.0116, 0.2704], ["O", "2i", 0.3654, 0.1786, 0.9593], ["O", "2i", 0.4504, 0.4175, 0.6559]]}}, "notes_on_the_results": {"notes": ["Through its 6 O, Li1 shares edges with 6 Li, 2 Ni and 4 Ti, and corners with 4 Li (Li–O–Li 172°) and 2 Ni. Through its 6 O, Li2 shares edges with 5 Li, 5 Ni and 2 Ti, and corners with 1 Li (Li–O–Li 172°), 2 Ni and 3 Ti. Through its 6 O, Li3 shares edges with 7 Li, 2 Ni and 3 Ti, and corners with 1 Li (Li–O–Li 172°), 3 Ni and 2 Ti. Through its 6 O, Ni1 shares edges with 6 Li, 4 Ni and 2 Ti, and corners with 2 Li, 2 Ni (Ni–O–Ni 174°) and 2 Ti. Through its 6 O, Ni2 shares edges with 5 Li, 4 Ni and 3 Ti, and corners with 5 Li and 1 Ni (Ni–O–Ni 174°). Through its 6 O, Ti shares edges with 7 Li, 4 Ni and 1 Ti, and corners with 5 Li and 1 Ni.", "The magnetic order is undecided, since the lowest states are too close to rank with confidence.", "The gap depends on the order: in r²SCAN+U and on the same k-points, another state, with opposed spins and no net moment, has a gap that is 0.17 eV wider.", "Occupations of the d shells' natural orbitals, out of 1 for each spin, with U = 2.4 eV on Ni and 1.4 eV on Ti: Ni1, majority 1.00 × 3, 0.99, 0.71 and minority 1.00 × 3, 0.30, 0.17; Ni2, majority 1.00 × 3, 0.99, 0.97 and minority 1.00, 0.99 × 2, 0.17, 0.16; Ti, 0.30 × 2, 0.19, 0.18, 0.16 in both spins.", "The electrons with a U may settle in several states, and this is the lowest that a search found in this cell.", "The band gap is indirect, from the zone-boundary point k = (0.5, −0.5, 0.5) to the zone-boundary point k = (0.5, −0.5, 0). Both edges of the gap belong to the majority spin. The least direct gap within one spin lies at the zone-boundary point k = (0.5, −0.5, 0). Here k is in the reciprocal axes of the conventional cell."]}, "run_times": {"relaxation_and_ground_state": ["The learned potential PET-OMat, first guess at the structure, which DFT may not use (20 atoms): 8 s on 4 vCPUs (AMD EPYC).", "r²SCAN+U single point, 6 runs (20 atoms, spin-polarised): from 9 s (40 k-points, light settings) to 1.9 min (216 k-points) on 4 vCPUs, summing to 5.4 min.", "r²SCAN+U single point, 25 runs: from 9 s (20 atoms, 120 k-points, light settings) to 84 s (40 atoms, 64 k-points, spin-polarised, light settings) on 16 vCPUs, summing to 17 min.", "r²SCAN+U search for the lowest filling of the orbitals, 2 runs (20 atoms, 18 k-points, spin-polarised, light settings): 12 to 74 s each on 4 vCPUs.", "r²SCAN+U relaxation, 2 runs (spin-polarised): 23 s (20 atoms, 120 k-points, 8 steps) and 2.0 min (40 atoms, 64 k-points, 9 steps) on 16 vCPUs (AMD EPYC).", "r²SCAN+U single point with band energies (20 atoms, 270 k-points, bands at 430 k-points, spin-polarised): 5 s on one H100 GPU.", "r²SCAN+U single point with band energies (20 atoms, 270 k-points, bands at 67 k-points, spin-polarised): 6.3 min on 4 vCPUs (AMD EPYC 7R43).", "r²SCAN+U single point with band energies (20 atoms, 270 k-points, bands at 30 k-points, spin-polarised): 25 s on 16 vCPUs (AMD EPYC).", "Together these used 6.1 vCPU-hours and 5 s of an H100."]}}